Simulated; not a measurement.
{"formula": "Ti3FeAs2", "space_group": "P-4m2", "property": "magnetic ordering temperature, exchange couplings and magnons", "method": {"name": "r²SCAN linear response, with a classical Monte Carlo", "program": "The DFT code and UppASD 6.0.2"}, "notes": ["The spins are turned slightly, with all the electrons free to relax, and the energy is mapped on E = −Σ J e·e over pairs of unit vectors, so a positive J favours parallel spins.", "The model leaves out anisotropy, which can hold a collinear order against a small gain.", "The Curie–Weiss temperature is much rougher than an ordering temperature, and can have the wrong sign where couplings compete.", "A coupling's neighbours are the number of such pairs that an atom of its first site has, on average.", "The remaining notes are on the crystal's structure and ground state.", "r²SCAN puts the magnetic metals Cr, Fe and Co too low in energy beside many of their compounds, so one that has been made can seem unstable, most of all where that element is among its competing phases.", "r²SCAN can give a metal moments that are too large, or that the real one lacks, and can choose the wrong order."], "caution": "Some of these results are doubtful; see the notes after them.", "structure": {"cell": {"a": 3.638, "c": 6.848}, "sites": [["Ti", "1a", 0, 0, 0], ["Ti", "2g", 0, 0.5, 0.3536], ["Fe", "1b", 0.5, 0.5, 0], ["As", "2g", 0, 0.5, 0.7315]], "relaxed_in": "r²SCAN", "starting_structure": "a calculated one, made by putting other elements into a structure from the Materials Project or the Crystallography Open Database and relaxing it with the learned potential PET-OMat"}, "values": {"neel_temperature_K": null, "mean_field_temperature_K": null, "curie_weiss_temperature_K": -286, "model_keeps_the_order": false, "magnon_bandwidth_meV": null, "mean_spins_with_what_they_induce_μB": {"Fe": 1.44}, "chief_couplings": [{"pair": "Fe–Fe", "distance_Å": 3.64, "neighbours": 4, "spins": "half opposed", "J_meV": -4.5}, {"pair": "Fe–Fe", "distance_Å": 5.14, "neighbours": 4, "spins": "opposed", "J_meV": -15.4}, {"pair": "Fe–Fe", "distance_Å": 6.85, "neighbours": 2, "spins": "parallel", "J_meV": -1.7}, {"pair": "Fe–Fe", "distance_Å": 7.28, "neighbours": 2, "spins": "parallel", "J_meV": -2.2}, {"pair": "Fe–Fe", "distance_Å": 7.28, "neighbours": 2, "spins": "parallel", "J_meV": -0.8}, {"pair": "Fe–Fe", "distance_Å": 7.75, "neighbours": 8, "spins": "half opposed", "J_meV": 2.5}, {"pair": "Fe–Fe", "distance_Å": 8.13, "neighbours": 4, "spins": "parallel", "J_meV": 1.4}, {"pair": "Fe–Fe", "distance_Å": 8.13, "neighbours": 4, "spins": "opposed", "J_meV": -0.5}]}, "ground_state": {"method": "r²SCAN", "program": "dft", "energy_above_hull_meV_per_atom": 45, "magnetic_order": "antiferromagnetic"}, "notes_on_the_results": {"notes": ["In this calculation it is a metal.", "All of one atom's couplings add up to: Fe +55.6 meV. In such a sum each counts as positive where it favours this order. The model fades them out between 12 and 24 Å, and each sum is of the faded ones, though the chief couplings are given whole. Pairs that the crystal's symmetry relates have different couplings in this order, which no Heisenberg model on a rigid lattice would give. One cause may be that the order strains the cell, so that the pairs' lengths differ from those listed by up to 0.10 Å. The couplings are therefore averaged, and then add up to: Fe +52.2 meV. In the model, parallel spins lie 63 meV per spin above this order, with the structure held.", "Cooled in UppASD, the model ends in a spiral or canted state, 0.88 meV per spin below this order. That gain is 3.3% of the cooled state's energy. In that state the Fe–Fe pairs at 7.75 Å that are opposed in this order have a mean cosine of +1.00, and the Fe–Fe pairs at 7.75 Å that are parallel in this order have a mean cosine of −0.98. That is for the averaged couplings. With those that were calculated, a small turn lowers this order's energy markedly, so a canted state or another order may lie lower.", "In a classical Monte Carlo (UppASD) the cooled state orders at 89 K, against 209 K in mean field. Since that state isn't the collinear order that was calculated, neither of its temperatures is given as a value. Couplings from small turns may not hold so far from the calculated order, so they suggest only that turning some spins would lower it.", "The response is on a k-mesh of 500 points, with a smearing of 0.1 eV.", "A metal's distant couplings converge slowly. In our test on 142 metals of up to 16 atoms, by the force theorem, a k-mesh 1.5 times as fine, with the couplings faded out by 36 Å, changed the mean-field temperature by a median 1%. It changed those stiffnesses and magnon speeds that we would give as values by a median 3%, and one in ten by over 14%, and it reversed the order's stability against small turns in 9 of the metals.", "The remaining notes are on the crystal's structure and ground state.", "In its magnetic order, a distortion strains the crystal by up to 1.4%, which is averaged out in the structure that is given."]}, "run_times": {"this_property": ["r²SCAN single point (12 atoms, 84 k-points, spin-polarised, light settings): 20 s on 4 vCPUs (AMD EPYC).", "r²SCAN single point with exchange couplings (12 atoms, 500 k-points, spin-polarised): 12 min on 16 vCPUs (Intel Xeon).", "UppASD, classical Heisenberg Monte Carlo temperature scan with the model's ground state (2 spins and 646 couplings per cell, supercells of some thousands of spins): 9.6 min on 2 vCPUs (AMD EPYC).", "Together these used 3.6 vCPU-hours."]}}